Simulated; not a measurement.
{"formula": "Hf3SnO8", "space_group": "P2", "property": "effective masses", "method": {"name": "r²SCAN without spin–orbit coupling or phonons, as the bare bands' conductivity masses, averaged over each edge's carriers at 300 K", "program": "The DFT code and BoltzTraP2 26.3.1", "known_error": "We have no test on bands as narrow as its holes', whose masses depend strongly on the functional, and whose real carriers often hop as small polarons, while in our tests the electrons' masses of 12 semiconductors were 8% off HSE06's."}, "notes": ["A carrier's mass is the harmonic mean over directions.", "The distance to the next band is the least at one k-point, among the states within 0.1 eV of the edge.", "Coordinates of k are in the reciprocal axes of the conventional cell.", "The remaining notes are on the crystal's structure and ground state.", "The gap in r²SCAN is typically 20 to 30% too narrow, by our tests."], "structure": {"cell": {"a": 4.882, "b": 5.728, "c": 5.217, "beta": 90.51}, "sites": [["Hf", "1a", 0, 0, 0], ["Hf", "1b", 0, 0.6424, 0.5], ["Hf", "1c", 0.5, 0.4998, 0], ["Sn", "1d", 0.5, 0.1474, 0.5], ["O", "2e", 0.2208, 0.7115, 0.83], ["O", "2e", 0.231, 0.9239, 0.329], ["O", "2e", 0.2729, 0.4225, 0.3251], ["O", "2e", 0.2752, 0.2105, 0.8249]], "relaxed_in": "r²SCAN", "starting_structure": "a calculated one from the Materials Project"}, "values": {"electron_mass_mₑ": 1.1, "electron_masses_by_direction_mₑ": {"at 34° from the normal to the ab plane": 0.95, "along b": 0.96, "at 34° from a": 1.9}, "electron_density_of_states_mass_mₑ": 1.2, "effective_density_of_conduction_states_at_300_K_per_cm3": 3.2e+19, "conduction_bottom_at": "zone-boundary point k = (0, 0, 0.5)", "distance_to_the_next_conduction_band_eV": 1.07, "hole_mass_mₑ": 3.7, "hole_masses_by_direction_mₑ": {"along b": 2.2, "at 35° from c": 5.2, "at 35° from the normal to the bc plane": 6.0}, "hole_density_of_states_mass_mₑ": 5.8, "effective_density_of_valence_states_at_300_K_per_cm3": 3.5e+20, "valence_top_at": "Γ", "distance_to_the_next_valence_band_eV": 0.02}, "ground_state": {"method": "r²SCAN", "program": "dft", "energy_above_hull_meV_per_atom": 34, "magnetic_order": "none"}, "run_times": {"this_property": ["r²SCAN single point with band energies, 5 runs (12 atoms, 72 k-points): from 9 s (bands at 111 k-points) to 15 s (bands at 320 k-points) on 16 vCPUs (AMD EPYC), summing to 62 s.", "BoltzTraP2, band interpolation and Boltzmann transport (12 atoms, 5 bands, 621 irreducible k-points): 7 s on 4 vCPUs (AMD EPYC).", "Together these used 17 vCPU-minutes."]}}